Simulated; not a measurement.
{"formula": "Tl2HgNp3O12", "space_group": "C2/m", "property": "effective masses", "method": {"name": "r²SCAN without spin–orbit coupling or phonons, as the bare bands' conductivity masses, averaged over each edge's carriers at 300 K", "program": "The DFT code and BoltzTraP2 26.3.1"}, "notes": ["A carrier's mass is the harmonic mean over directions.", "The distance to the next band is the least at one k-point, among the states within 0.1 eV of the edge.", "A density-of-states mass is that of one band with both spins which would hold as many carriers.", "The moments are held in their order, which a real crystal may have lost at 300 K. Another order, even of nearly the same energy, can halve or double a heavy mass.", "Values are capped at 50 mₑ. A heavier mass is only rough, and the interpolation's noise can make it far too light.", "In reality an actinide's 5f bands are much changed by spin–orbit coupling and by correlation, which are left out, so the figures for any edge that is made of them are only a rough guide.", "Coordinates of k are in the reciprocal axes of the conventional cell.", "The remaining notes are on the crystal's structure and ground state.", "A partly filled 5f shell has several states in r²SCAN, and a calculation can end in one that is up to 0.1 eV per atom above the lowest, with another gap and another ranking of the magnetic orders. An order of the 5f electrons can distort a crystal far more here than it really does: in our tests it strained a cubic one by 3.5%.", "The ground state's moments on neptunium are the spins alone, without the orbital moments that spin–orbit coupling brings. The real moments on neptunium, and their order, may be quite different, or they may vanish.", "r²SCAN puts the filled 5f levels of neptunium too high and the empty ones too low, so the real gap may be much wider than r²SCAN's, as it was by 1.5 to 2 eV in our tests of three dioxides.", "With spin–orbit coupling a gap in r²SCAN is usually too narrow, so it needn't be nearer the real one than the gap without.", "r²SCAN can choose the wrong magnetic order, or give one to a crystal that really has none."], "caution": "Some of these results are doubtful; see the notes after them.", "values": {"electron_mass_mₑ": "over 50", "electron_masses_by_direction_mₑ": {"along b": 24, "at 2° from a": "over 50", "at 2° from the normal to the ab plane": "over 50"}, "electron_density_of_states_mass_mₑ": 19, "effective_density_of_conduction_states_at_300_K_per_cm3": 2e+21, "conduction_bottom_at": "zone-boundary point k = (0, 0, 0.5)", "distance_to_the_next_conduction_band_of_its_spin_eV": 0.01, "distance_to_the_conduction_bottom_of_the_other_spin_eV": 0.01, "hole_mass_mₑ": "over 50", "hole_masses_by_direction_mₑ": {"along c": "over 50", "along b": "over 50", "normal to the bc plane": "over 50"}, "hole_density_of_states_mass_mₑ": 19, "effective_density_of_valence_states_at_300_K_per_cm3": 2.1e+21, "valence_top_at": "zone-boundary point k = (0, 0, 0.5)", "distance_to_the_next_valence_band_of_its_spin_eV": 0.4, "distance_to_the_valence_top_of_the_other_spin_eV": 0.36}, "structure": {"cell": {"a": 12.868, "b": 7.944, "c": 7.246, "beta": 119.32}, "sites": [["Tl", "4i", 0.3269, 0, 0.5344], ["Hg", "2a", 0, 0, 0], ["Np", "2c", 0, 0, 0.5], ["Np", "4e", 0.25, 0.25, 0], ["O", "4i", 0.083, 0, 0.3185], ["O", "4i", 0.2527, 0, 0.1102], ["O", "8j", 0.1179, 0.1842, 0.6842], ["O", "8j", 0.1378, 0.3025, 0.069]], "relaxed_in": "r²SCAN", "starting_structure": "a calculated one from the Alexandria database"}, "ground_state": {"method": "r²SCAN", "program": "dft", "energy_above_hull_meV_per_atom": 54, "magnetic_order": "ferromagnetic", "kind_of_order_is_decided_in_this_method": false}, "notes_on_the_results": {"notes": ["Electrons, whose edge lies at the zone-boundary point k = (0, 0, 0.5): 24.3 mₑ along b, 130 at 2° from a and 830 at 2° from the normal to the ab plane, with a harmonic mean of 60. Their density-of-states mass, that of one band with both spins which would hold as many carriers as all their valleys do, is 18.6 mₑ. At the edge's own wavevector, the next band of its spin lies 0.08 eV higher. Among the states within 0.1 eV of the edge, that vertical distance falls to about 0.01 eV. The other spin's edge lies about 0.01 eV higher.", "Holes, whose edge lies at the zone-boundary point k = (0, 0, 0.5): 530 mₑ along c, 1000 along b and 1200 normal to the bc plane, with a harmonic mean of 810. Their density-of-states mass, that of one band with both spins which would hold as many carriers as all their valleys do, is 19.0 mₑ. At the edge's own wavevector, the next band of its spin lies 0.49 eV lower. Among the states within 0.1 eV of the edge, that vertical distance falls to about 0.40 eV. The other spin's edge lies about 0.36 eV lower.", "HSE06 puts the valence top in the other spin, so the holes' masses may differ from these.", "The gap of these bands, 0.83 eV, is well under HSE06's, 2.62, so their edges may be other states than the real ones, or have other shapes.", "The remaining notes are on the crystal's structure and ground state.", "The crystal's relaxation began in space group R-3m with 18 atoms in the primitive cell, and didn't keep that symmetry.", "The magnetic order is undecided, since the lowest states are too close to rank with confidence."], "on_the_method": {"known_error": "We have no test on magnets or on bands as narrow as its electrons' and holes', whose masses depend strongly on the functional, and whose real carriers often hop as small polarons."}}, "run_times": {"this_property": ["r²SCAN single point with band energies, 4 runs (18 atoms, 196 k-points, spin-polarised): from 2.1 min (bands at 55 k-points) to 2.8 min (bands at 320 k-points) on 16 vCPUs (Intel Xeon), summing to 9.7 min.", "BoltzTraP2, band interpolation and Boltzmann transport (18 atoms, 10 bands, 125 irreducible k-points): 5 s on 4 vCPUs (AMD EPYC).", "Together these used 2.6 vCPU-hours."]}}